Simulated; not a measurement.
{"formula": "CrCo2Ir", "space_group": "Ama2", "property": "Bader charges", "method": {"name": "r²SCAN, with Bader's analysis of the density", "program": "our DFT code", "known_error": "In our tests on over 100 crystals, our DFT code's and VASP's mean charges of an element differed by 0.01 e in the median, and by about 0.3 e at most, in perchlorates, where our DFT code's match a calculation with all the electrons."}, "notes": ["Sites are numbered by element in the order of the structure's list, and are given only where an element's atoms differ by 0.05 e or more.", "A Bader charge is not an oxidation state: in a salt it's usually smaller, and in an alloy it also counts how the atoms share the space.", "Our own script averages the atoms' charges, and gives any maximum of the density on a bond between two like atoms of a non-metal or metalloid to those atoms.", "Electrons between the atoms, as in an electride, count as an atom's unless the density has a maximum there.", "The values leave out spin–orbit coupling.", "The remaining notes are on the crystal's structure and ground state.", "r²SCAN puts the magnetic metals Cr, Fe and Co too low in energy beside many of their compounds, so one that has been made can seem unstable, most of all where that element is among its competing phases.", "r²SCAN can give a metal moments that are too large, or that the real one lacks, and can choose the wrong order."], "values": {"mean_charges_e": {"Cr": 0.89, "Co": 0.02, "Ir": -0.92}, "charges_of_unlike_sites_e": {"Co1": 0.06, "Co2": -0.03}, "mean_basin_volumes_Å3": {"Cr": 9.6, "Co": 11.2, "Ir": 17.0}}, "structure": {"cell": {"a": 4.2, "b": 8.987, "c": 5.193}, "sites": [["Cr", "4b", 0.25, 0.1665, 0], ["Co", "4b", 0.25, 0.1616, 0.4921], ["Co", "4b", 0.25, 0.4194, 0.7549], ["Ir", "4b", 0.25, 0.4114, 0.2457]], "relaxed_in": "r²SCAN", "starting_structure": "a calculated one from the Open Quantum Materials Database"}, "ground_state": {"method": "r²SCAN", "program": "our DFT code", "energy_above_hull_meV_per_atom": 103, "magnetic_order": "ferrimagnetic"}, "run_times": {"this_property": ["Our DFT code, r²SCAN single point with Bader charges (8 atoms, 864 k-points, spin-polarised): 53 s on 16 vCPUs (AMD EPYC)."]}}